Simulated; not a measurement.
{"series": "The ions of MO4, in the gas", "what_changes": "the central atom, M", "about": "These values are gathered from the members' own records, and the series may have further members that aren't given here. A pair of members is compared in the methods that have both. The methods disagree on it if two put it in opposite orders, each by more than any stated margin, and it's otherwise too close to tell if one is within that margin. Signs are counted likewise. A percentage is null where the mean size is within the margin. Agreement between methods doesn't show that they're right.", "quantities": [{"quantity": "the vertical ionisation energy, in eV", "methods_and_checks": ["Single points in PySCF, in a triple-zeta basis with diffuse functions (quadruple zeta for CCSD(T)), on ωB97X-D3(BJ) structures, with a shared spin–orbit shift and, unless the value is vertical, zero-point energy. A member may never have been made. The check that follows covers only the members that are marked as within it. On 24 measured vertical ionisation energies of transition metals' compounds (d⁰ and d¹⁰ halides and oxides, metallocenes and two carbonyls), ωB97M-V is off by a mean of 0.22 eV (2.3%), which passes the limit of 5% that was set beforehand, as do its trends."], "members": [{"member": "RuO4", "note": "It's within the check. ωB97M-V's vertical ionisation energy is 0.39 eV (3%) above the measured value that our check had for this molecule. Either may be at fault. The double hybrid lies 1.49 eV outside the other functionals' range for this value. Either side may be wrong, as where one determinant describes a species badly. Its own record has more doubts.", "ωB97M-V": 12.54, "PBE0-D3(BJ)": 12.48, "r²SCAN-D4": 12.46, "B2GP-PLYP-D3(BJ)": 14.03, "CCSD(T)": 12.77}, {"member": "OsO4", "note": "It's within the check. ωB97M-V's vertical ionisation energy is 0.39 eV (3%) above the measured value that our check had for this molecule. Either may be at fault. In the reference determinant of CCSD(T), OsO4⁺ at the neutral's structure is a mixture of spins (⟨S²⟩ is 0.96, against 0.75 for a pure doublet), which makes CCSD(T) and B2GP-PLYP-D3(BJ) less sure.", "ωB97M-V": 12.74, "PBE0-D3(BJ)": 12.64, "r²SCAN-D4": 12.55, "B2GP-PLYP-D3(BJ)": 13.32, "CCSD(T)": 12.77}, {"member": "IrO4", "note": "ωB97M-V is 1.00 eV from CCSD(T) for this value, so the main value is unsure. CCSD(T) is unsure, since its triples move it by 0.97 eV for this value. Its own record has more doubts.", "ωB97M-V": 10.61, "PBE0-D3(BJ)": 10.39, "r²SCAN-D4": 9.93, "B2GP-PLYP-D3(BJ)": 9.08, "CCSD(T)": 9.61}], "agreement": {"margin": 0.05, "all methods": {"on_each_member's_sign": {"agree": 3, "disagree": 0}, "on_each_pair's_order": {"agree": 2, "disagree": 1}}, "PBE0-D3(BJ) against ωB97M-V": {"on_each_member's_sign": {"agree": 3, "disagree": 0}, "on_each_pair's_order": {"agree": 3, "disagree": 0}, "mean_difference": -0.127, "mean_absolute_difference_as_percent_of_the_mean_size": 1.1, "mean_absolute_difference_in_changes_between_members_as_percent_of_their_mean_size": 7.5}, "r²SCAN-D4 against ωB97M-V": {"on_each_member's_sign": {"agree": 3, "disagree": 0}, "on_each_pair's_order": {"agree": 3, "disagree": 0}, "mean_difference": -0.317, "mean_absolute_difference_as_percent_of_the_mean_size": 2.6, "mean_absolute_difference_in_changes_between_members_as_percent_of_their_mean_size": 28.2}, "B2GP-PLYP-D3(BJ) against ωB97M-V": {"on_each_member's_sign": {"agree": 3, "disagree": 0}, "on_each_pair's_order": {"agree": 2, "disagree": 1}, "mean_difference": 0.18, "mean_absolute_difference_as_percent_of_the_mean_size": 10.0, "mean_absolute_difference_in_changes_between_members_as_percent_of_their_mean_size": 141.8}, "CCSD(T) against ωB97M-V": {"on_each_member's_sign": {"agree": 3, "disagree": 0}, "on_each_pair's_order": {"agree": 2, "disagree": 0, "too_close_to_tell": 1}, "mean_difference": -0.247, "mean_absolute_difference_as_percent_of_the_mean_size": 3.5, "mean_absolute_difference_in_changes_between_members_as_percent_of_their_mean_size": 57.7}}}, {"quantity": "the adiabatic ionisation energy, in eV", "methods_and_checks": ["Single points in PySCF, in a triple-zeta basis with diffuse functions (quadruple zeta for CCSD(T)), on ωB97X-D3(BJ) structures, with a shared spin–orbit shift and, unless the value is vertical, zero-point energy. A member may never have been made. Each ion has the lowest form that any start reached. Other isomers weren't searched for, and may lie lower. The check that follows covers only the members that are marked as within it. On 23 measured adiabatic ionisation energies of transition metals' compounds (small oxides, carbonyls, Cp compounds and three monofluorides), ωB97M-V is off by a mean of 0.22 eV (2.9%), which passes the limit of 5% that was set beforehand, as do its trends."], "members": [{"member": "RuO4", "note": "The double hybrid lies 1.45 eV outside the other functionals' range for this value. Either side may be wrong, as where one determinant describes a species badly. In ωB97M-V, RuO4⁺ is a mixture of spins (⟨S²⟩ is 1.05, against 0.75 for a pure doublet), and no energy is corrected for that.", "ωB97M-V": 12.07, "PBE0-D3(BJ)": 12.06, "r²SCAN-D4": 12.08, "B2GP-PLYP-D3(BJ)": 13.53, "CCSD(T)": 12.39}, {"member": "OsO4", "note": "The double hybrid lies 0.69 eV outside the other functionals' range for this value. Either side may be wrong, as where one determinant describes a species badly. In the reference determinant of CCSD(T), OsO4⁺ is a mixture of spins (⟨S²⟩ is 0.99, against 0.75 for a pure doublet), which makes CCSD(T) and B2GP-PLYP-D3(BJ) less sure.", "ωB97M-V": 12.4, "PBE0-D3(BJ)": 12.36, "r²SCAN-D4": 12.31, "B2GP-PLYP-D3(BJ)": 13.09, "CCSD(T)": 12.49}, {"member": "IrO4", "note": "ωB97M-V is 0.61 eV from CCSD(T) for this value, so the main value is unsure. CCSD(T) is unsure, since its triples move it by 0.63 eV for this value. Its own record has more doubts.", "ωB97M-V": 10.36, "PBE0-D3(BJ)": 10.19, "r²SCAN-D4": 9.87, "B2GP-PLYP-D3(BJ)": 9.37, "CCSD(T)": 9.75}], "agreement": {"margin": 0.05, "all methods": {"on_each_member's_sign": {"agree": 3, "disagree": 0}, "on_each_pair's_order": {"agree": 2, "disagree": 1}}, "PBE0-D3(BJ) against ωB97M-V": {"on_each_member's_sign": {"agree": 3, "disagree": 0}, "on_each_pair's_order": {"agree": 3, "disagree": 0}, "mean_difference": -0.0733, "mean_absolute_difference_as_percent_of_the_mean_size": 0.6, "mean_absolute_difference_in_changes_between_members_as_percent_of_their_mean_size": 7.8}, "r²SCAN-D4 against ωB97M-V": {"on_each_member's_sign": {"agree": 3, "disagree": 0}, "on_each_pair's_order": {"agree": 3, "disagree": 0}, "mean_difference": -0.19, "mean_absolute_difference_as_percent_of_the_mean_size": 1.7, "mean_absolute_difference_in_changes_between_members_as_percent_of_their_mean_size": 24.5}, "B2GP-PLYP-D3(BJ) against ωB97M-V": {"on_each_member's_sign": {"agree": 3, "disagree": 0}, "on_each_pair's_order": {"agree": 2, "disagree": 1}, "mean_difference": 0.387, "mean_absolute_difference_as_percent_of_the_mean_size": 9.0, "mean_absolute_difference_in_changes_between_members_as_percent_of_their_mean_size": 120.1}, "CCSD(T) against ωB97M-V": {"on_each_member's_sign": {"agree": 3, "disagree": 0}, "on_each_pair's_order": {"agree": 3, "disagree": 0}, "mean_difference": -0.0667, "mean_absolute_difference_as_percent_of_the_mean_size": 2.9, "mean_absolute_difference_in_changes_between_members_as_percent_of_their_mean_size": 45.6}}}, {"quantity": "the adiabatic electron affinity, in eV", "methods_and_checks": ["Single points in PySCF, in a triple-zeta basis with diffuse functions (quadruple zeta for CCSD(T)), on ωB97X-D3(BJ) structures, with a shared spin–orbit shift and, unless the value is vertical, zero-point energy. A member may never have been made. Each ion has the lowest form that any start reached. Other isomers weren't searched for, and may lie lower. The check that follows covers only the members that are marked as within it. On 36 measured adiabatic electron affinities of transition metals' compounds (mostly oxides and carbonyls, with only two halides), ωB97M-V is off by a mean of 0.20 eV (9.8%), which passes the limit of 12% that was set beforehand, as do its trends."], "members": [{"member": "RuO4", "note": "ωB97M-V is 0.52 eV from CCSD(T) for this value, so the main value is unsure. In B2GP-PLYP-D3(BJ) and CCSD(T) the adiabatic affinity is above the vertical detachment energy, by up to 0.38 eV in electronic energy, which a method's own lowest structures and states couldn't give. These are single points on ωB97X-D3(BJ)'s, so at least one of the two values is poor there.", "ωB97M-V": 3.34, "PBE0-D3(BJ)": 3.14, "r²SCAN-D4": 2.83, "B2GP-PLYP-D3(BJ)": 2.46, "CCSD(T)": 2.82}, {"member": "OsO4", "ωB97M-V": 2.46, "PBE0-D3(BJ)": 2.28, "r²SCAN-D4": 2.05, "B2GP-PLYP-D3(BJ)": 1.9, "CCSD(T)": 2.13}, {"member": "IrO4", "note": "ωB97M-V is 0.47 eV from CCSD(T) for this value, so the main value is unsure. In B2GP-PLYP-D3(BJ) the adiabatic affinity is above the vertical detachment energy, by up to 0.14 eV in electronic energy, which a method's own lowest structures and states couldn't give. These are single points on ωB97X-D3(BJ)'s, so at least one of the two values is poor there.", "ωB97M-V": 3.67, "PBE0-D3(BJ)": 3.45, "r²SCAN-D4": 3.19, "B2GP-PLYP-D3(BJ)": 2.89, "CCSD(T)": 3.2}], "agreement": {"margin": 0.05, "all methods": {"on_each_member's_sign": {"agree": 3, "disagree": 0}, "on_each_pair's_order": {"agree": 3, "disagree": 0}}, "PBE0-D3(BJ) against ωB97M-V": {"on_each_member's_sign": {"agree": 3, "disagree": 0}, "on_each_pair's_order": {"agree": 3, "disagree": 0}, "mean_difference": -0.2, "mean_absolute_difference_as_percent_of_the_mean_size": 6.3, "mean_absolute_difference_in_changes_between_members_as_percent_of_their_mean_size": 3.3}, "r²SCAN-D4 against ωB97M-V": {"on_each_member's_sign": {"agree": 3, "disagree": 0}, "on_each_pair's_order": {"agree": 3, "disagree": 0}, "mean_difference": -0.467, "mean_absolute_difference_as_percent_of_the_mean_size": 14.8, "mean_absolute_difference_in_changes_between_members_as_percent_of_their_mean_size": 8.3}, "B2GP-PLYP-D3(BJ) against ωB97M-V": {"on_each_member's_sign": {"agree": 3, "disagree": 0}, "on_each_pair's_order": {"agree": 3, "disagree": 0}, "mean_difference": -0.74, "mean_absolute_difference_as_percent_of_the_mean_size": 23.4, "mean_absolute_difference_in_changes_between_members_as_percent_of_their_mean_size": 26.4}, "CCSD(T) against ωB97M-V": {"on_each_member's_sign": {"agree": 3, "disagree": 0}, "on_each_pair's_order": {"agree": 3, "disagree": 0}, "mean_difference": -0.44, "mean_absolute_difference_as_percent_of_the_mean_size": 13.9, "mean_absolute_difference_in_changes_between_members_as_percent_of_their_mean_size": 15.7}}}, {"quantity": "the peak of the total cross section for ionisation by electrons, in Å²", "methods_and_checks": ["The binary-encounter-Bethe (BEB) model, on PySCF's Hartree–Fock orbitals with its threshold moved to DFT's ionisation energy, or on G₀W₀'s levels from ωB97X-D3(BJ). Both have core potentials beyond Ne. On 1 measured peak cross section of a transition metal's compound, BEB on Hartree–Fock's levels is off by 0.30 Å² (2.0%), but that is too few to judge."], "members": [{"member": "RuO4", "BEB on Hartree–Fock's levels": 8.55, "BEB on G₀W₀'s levels": 10.0}, {"member": "OsO4", "BEB on Hartree–Fock's levels": 8.53, "BEB on G₀W₀'s levels": 9.98}, {"member": "IrO4", "BEB on Hartree–Fock's levels": 8.44, "BEB on G₀W₀'s levels": 10.5}], "agreement": {"BEB on G₀W₀'s levels against BEB on Hartree–Fock's levels": {"on_each_member's_sign": {"agree": 3, "disagree": 0}, "on_each_pair's_order": {"agree": 1, "disagree": 2}, "mean_difference": 1.65, "mean_absolute_difference_as_percent_of_the_mean_size": 19.4, "mean_absolute_difference_in_changes_between_members_as_percent_of_their_mean_size": 554.5}}}, {"quantity": "the mean static electronic polarisability, in Å³", "methods_and_checks": ["ωB97M-V without its VV10 term, in PySCF, with all electrons in x2c-TZVPPall and diffuse functions. The polarisability is the electronic part alone, from the dipole in small static fields. The check that follows covers only the members that are marked as within it. On 16 measured polarisabilities (of hydrides, halides, three metallocenes and OsO4), ωB97M-V is off by a mean of 0.31 Å³ (3.6%), which passes the limit of 6% that was set beforehand, as do its trends."], "members": [{"member": "RuO4", "note": "It's within the check.", "ωB97M-V": 7.29}, {"member": "OsO4", "note": "It's within the check.", "ωB97M-V": 7.2}, {"member": "IrO4", "ωB97M-V": 7.68}]}]}